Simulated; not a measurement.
{"formula": "Sr2Ga2Sn3", "space_group": "C2/m", "property": "orbital make-up of the electronic states", "method": {"name": "r²SCAN, with Löwdin's projections of the states", "program": "our DFT code", "known_error": "In our tests on 61 crystals, our DFT code and VASP agreed within 0.05 eV on a centre and 1 point on a share nine times in ten, but another choice of orbitals often changes a share by 10 to 60% of itself, and typically moves a centre by 0.1 eV, or by 0.3 for an early metal's d and 0.7 for a metal's p."}, "notes": ["Our DFT code projects the states on free atoms' orbitals, made orthogonal by Löwdin's method, and our own script averages over energy, so counts and shares are approximate.", "A shell's centre is the mean energy of the middle 80% of its filled states, over all its element's atoms, and its marks are the means around their 10% and 90% points. Its count includes its share of the bonds, so a formally empty shell has one too.", "Energies are from the Fermi level, and states are counted down to −17 eV. A shell may have gaps between its marks, so its centre is a mean and needn't be a level. Weight in a distant band can pull a mark far out, and the centre too.", "Densities of states are of both spins, and are converged to about 5%, except beside narrow peaks and in dips. Those at the Fermi level are averaged over about 0.1 eV, so beside a steep edge they take in its tail.", "The rest of the states lies in shells that aren't named, such as most elements' outer s, or in no orbital, as between the atoms. Most metals' empty p shells aren't projected on, so their neighbours' counts and shares take in part of that weight.", "The empty d shell of Sr is projected on for the shares, and not for the counts.", "The d shell of Sr is wide enough to take in part of the neighbours' states, so its weight at the Fermi level can be too high.", "These states are calculated without spin–orbit coupling, which would split Sn 5p."], "structure": {"cell": {"a": 11.777, "b": 4.547, "c": 7.398, "beta": 105.79}, "sites": [["Sr", "4i", 0.3623, 0, 0.224], ["Ga", "4i", 0.0908, 0, 0.4319], ["Sn", "2a", 0, 0, 0], ["Sn", "4i", 0.3352, 0, 0.7207]], "relaxed_in": "r²SCAN", "starting_structure": "a calculated one from the Alexandria database"}, "values": {"filled_shells": {"Ga 4s": {"electrons_per_atom": 1.2, "centre_eV": -6.72, "lower_mark_eV": -9.7, "upper_mark_eV": -2.9}, "Ga 4p": {"electrons_per_atom": 2.3, "centre_eV": -3.51, "lower_mark_eV": -8.1, "upper_mark_eV": -1.0}, "Sn 5s": {"electrons_per_atom": 1.5, "centre_eV": -7.1, "lower_mark_eV": -9.7, "upper_mark_eV": -2.6}, "Sn 5p": {"electrons_per_atom": 2.9, "centre_eV": -2.57, "lower_mark_eV": -6.7, "upper_mark_eV": -0.7}}, "states_at_the_fermi_level_per_eV_per_atom": 0.31, "mean_states_per_eV_per_atom_in_ranges_from_the_fermi_level": {"−1.5 to 0 eV": 0.38, "−0.3 to 0 eV": 0.3, "0 to 0.3 eV": 0.31, "0 to 1.5 eV": 0.46}, "shares_at_the_fermi_level_percent": {"Sn 5p": 41, "Sr 4d": 26, "Ga 4p": 18, "Sn 5s": 7, "Ga 4s": 4, "the rest": 4}, "states_at_the_fermi_level_per_eV_per_atom_of_its_element": {"Sr 4d": 0.29, "Ga 4s": 0.044, "Ga 4p": 0.2, "Sn 5s": 0.049, "Sn 5p": 0.3}}, "ground_state": {"method": "r²SCAN", "program": "our DFT code", "energy_above_hull_meV_per_atom": 56, "magnetic_order": "none"}, "notes_on_the_results": {"notes": ["Within 1.5 eV of the Fermi level the density of states, per eV and atom and averaged over about 0.1 eV, is highest (0.60) at +1.20 eV. Within 1.5 eV of the Fermi level it is lowest (0.23) at −0.40 eV."]}, "run_times": {"this_property": ["Our DFT code, r²SCAN single point with density of states, 2 runs (7 atoms, 405 k-points, 2,304-point k-mesh for the density of states): 38 to 40 s each on 16 vCPUs (AMD EPYC).", "Of these, the runs added for the analysis of the shells (methods run: r²SCAN) used 10 vCPU-minutes.", "Of these, the runs added for the analysis of the Fermi level (methods run: r²SCAN) used 11 vCPU-minutes.", "A calculation may also rest on runs that weren't added for it."]}}